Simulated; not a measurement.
{"formula": "Fe2NiIr5", "space_group": "I4/mmm", "property": "a calculation that gave no result", "of": {"calculation": "magnetocrystalline anisotropy", "settings": {"functional": "r2SCAN", "self-consistent": false}}, "method": {"name": "magnetocrystalline anisotropy, for the crystal as relaxed in r²SCAN", "program": "dft"}, "notes": ["The remaining notes are on the crystal's structure and ground state.", "r²SCAN puts the magnetic metals Cr, Fe and Co too low in energy beside many of their compounds, so one that has been made can seem unstable, most of all where that element is among its competing phases.", "r²SCAN can give a metal moments that are too large, or that the real one lacks, and can choose the wrong order."], "structure": {"cell": {"a": 5.381, "c": 7.392}, "sites": [["Fe", "4c", 0, 0.5, 0], ["Ni", "2a", 0, 0, 0], ["Ir", "2b", 0, 0, 0.5], ["Ir", "8f", 0.25, 0.25, 0.25]], "relaxed_in": "r²SCAN", "starting_structure": "a calculated one from the Alexandria database"}, "ground_state": {"method": "r²SCAN", "program": "dft", "energy_above_hull_meV_per_atom": 42, "magnetic_order": "antiferromagnetic"}, "notes_on_the_results": {"notes": ["The anisotropy is not settled, since the finest k-mesh gives K = 0.36 MJ/m³, but only to within about 0.86. Spin–orbit coupling is added to the collinear state by second variation. In r²SCAN the spin moments within atomic spheres are Fe ±3.22 μB. The finest k-mesh has 6,615 points, with 123 empty bands and a smearing of 0.1 eV."]}, "run_times": {"this_calculation": ["r²SCAN single point with force-theorem magnetic anisotropy, 3 runs (16 atoms, 245 k-points, spin-polarised): from 40 s to 6.7 min (6,615-point k-mesh for the non-self-consistent bands) on 16 vCPUs (AMD EPYC), summing to 10 min.", "pymatgen, Ewald sums of magnetic dipoles: 1 s on 4 vCPUs (AMD EPYC).", "Together these used 2.7 vCPU-hours."]}}